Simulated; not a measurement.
{"formula": "Cu4S3Cl", "space_group": "Pmn2_1", "property": "band gap", "method": {"name": "HSE06, without phonons or spin–orbit coupling", "program": "dft", "known_error": "In our tests HSE06 closed several narrow gaps, of up to 0.3 eV, and an optical one of 0.75 eV. A zero can also be false where the real crystal has a lower symmetry."}, "notes": ["The calculation keeps the crystal's symmetry, so it could miss a gap that needs orbitals or charges to order, or atoms to pair.", "The remaining notes are on the crystal's structure and ground state.", "r²SCAN binds monovalent Cu in halides too weakly against divalent Cu and the metal, by 0.3 to 0.5 eV for each Cu atom in our tests against measurement. So it makes the real CuCl, CuBr and CuI unstable, and halides with less Cu too stable."], "structure": {"cell": {"a": 7.218, "b": 6.398, "c": 6.232}, "sites": [["Cu", "2a", 0, 0.1595, 0], ["Cu", "2a", 0, 0.8088, 0.4535], ["Cu", "4b", 0.2325, 0.6549, 0.949], ["S", "2a", 0, 0.8272, 0.0984], ["S", "4b", 0.2491, 0.3388, 0.0957], ["Cl", "2a", 0, 0.1576, 0.5998]], "relaxed_in": "r²SCAN", "starting_structure": "a calculated one from the Alexandria database"}, "values": {"band_gap_eV": 0.0}, "ground_state": {"method": "r²SCAN", "program": "dft", "energy_above_hull_meV_per_atom": 10, "band_gap_eV": 0.0, "magnetic_order": "none"}, "run_times": {"this_property": ["HSE06 single point with band energies (16 atoms, 54 k-points, bands at 11 k-points): 45 s on 16 vCPUs (AMD EPYC).", "HSE06 single point (16 atoms, 54 k-points): 24 s on 16 vCPUs (AMD EPYC).", "Together these used 18 vCPU-minutes."]}}